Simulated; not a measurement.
{"formula": "MgZnNi4O8", "space_group": "C2/m", "property": "relaxed structure and formation energy", "method": {"name": "r²SCAN+U (U = 2.4 eV on Ni)", "program": "dft", "known_error": "On oxides and halides with a U in our tests, it missed measured formation enthalpies by 0.03 eV per atom and volumes by 1% on average. Its competing phases and elements may have used any of our builds. Put on one zero, their energies agreed within 0.13 meV per atom in nine of ten, but about one magnetic run in fifty ended in another state."}, "notes": ["A learned potential took the relaxation's first steps, and DFT finished it. No distortion of lower symmetry was looked for, except any that an order of spins or orbitals brings, so the crystal may be unstable against one.", "The hull is built from a list of measured and predicted phases of these elements, in the same method. Most of those were relaxed by a learned potential and then loosely by DFT, which in a few left the potential's cell as it was.", "The energies of the metals with a U, and of O₂, F₂ and Cl₂, each have a shift that is fitted to measured formation enthalpies.", "A label such as Ni1 counts that element's sites, in the structure's order.", "The formation energy is relative to hcp Mg, hcp Zn, Ni's fitted energy and O₂'s fitted energy.", "The relaxed crystal is itself among the listed phases, one from the Materials Project.", "Its gap is called direct or indirect in the zone of the magnetic cell, which is twice as large as the crystal's primitive cell and folds its bands.", "In our tests on oxides of divalent Mn or Ni, the gap in r²SCAN with a U was mostly too narrow, by up to 1.8 eV.", "r²SCAN+U can choose the wrong magnetic order, or give one to a crystal that really has none."], "values": {"formation_energy_eV_per_atom": -1.37, "energy_above_hull_meV_per_atom": 41, "band_gap_eV": 0.69, "gap_is_direct": false, "least_direct_gap_eV": 0.85, "density_g_per_cm3": 5.32, "volume_Å3_per_atom": 10.08, "magnetic_order": "antiferromagnetic", "kind_of_order_is_decided_in_this_method": true, "net_moment_μB_per_formula_unit": 0.0, "dimensions_of_bonding": 3, "is_polar": false, "nearest_neighbours_Å": {"Ni–O": 1.87, "Mg–O": 2.07, "Zn–O": 2.08}, "neighbours": {"Mg": "6 O (4 at 2.07 and 2 at 2.10 Å) [MgO₆ octahedron, angles 79 to 101°]", "Zn": "6 O (4 at 2.08 and 2 at 2.11 Å) [ZnO₆ octahedron, angles 79 to 101°]", "Ni1 and Ni2": "6 O at 2.06 to 2.08 Å [NiO₆ octahedron, angles 80 to 100°]", "Ni3": "6 O (2 at 1.87, 2 at 1.88 and 2 at 1.89 Å) [NiO₆ octahedron, angles 81 to 99°]", "O1": "3 Ni (2 at 1.88 and 1 at 2.06 Å) and 1 Zn at 2.11 Å", "O2": "3 Ni (2 at 1.89 and 1 at 2.07 Å) and 1 Mg at 2.10 Å", "O3": "3 Ni (1 at 1.87, 1 at 2.07 and 1 at 2.08 Å), 1 Mg at 2.07 Å and 1 Zn at 2.08 Å"}, "shortest_distances_of_other_pairs_Å": {"Mg–Zn": 2.86, "Ni–Ni": 2.86, "Mg–Ni": 2.94, "Zn–Ni": 2.94}, "lowest_mixture_of_other_formulas": [{"formula": "ZnNi2O4", "space_group": "I4_1/a", "share_of_atoms": 0.5, "formation_energy_eV_per_atom": -1.222, "structure_is_from": "the Materials Project"}, {"formula": "Mg4Ni3O8", "space_group": "I4/mmm", "share_of_atoms": 0.268, "formation_energy_eV_per_atom": -2.152, "structure_is_from": "our own calculations"}, {"formula": "Ni7O8", "space_group": "Fm-3m", "share_of_atoms": 0.191, "formation_energy_eV_per_atom": -1.166, "structure_is_from": "our own calculations"}, {"formula": "O2", "share_of_atoms": 0.041}], "energy_above_that_mixture_meV_per_atom": 41}, "structure": {"cell": {"a": 10.135, "b": 5.729, "c": 5.957, "beta": 125.31}, "sites": [["Mg", "2a", 0, 0, 0], ["Zn", "2b", 0, 0.5, 0], ["Ni", "2c", 0, 0, 0.5], ["Ni", "2d", 0, 0.5, 0.5], ["Ni", "4f", 0.25, 0.25, 0.5], ["O", "4i", 0.247, 0, 0.702], ["O", "4i", 0.2517, 0, 0.2954], ["O", "8j", 0.0242, 0.2489, 0.2744]], "relaxed_in": "r²SCAN+U (U = 2.4 eV on Ni)", "before_relaxation": {"source": "a calculated one from the Materials Project", "space_group": "C2/m", "cell": {"a": 10.211, "b": 5.787, "c": 6.021, "beta": 125.2}, "sites": [["Mg", "2a", 0, 0, 0], ["Zn", "2b", 0, 0.5, 0], ["Ni", "2c", 0, 0, 0.5], ["Ni", "2d", 0, 0.5, 0.5], ["Ni", "4f", 0.25, 0.25, 0.5], ["O", "4i", 0.2468, 0, 0.7008], ["O", "4i", 0.2517, 0, 0.296], ["O", "8j", 0.0243, 0.2485, 0.2753]]}}, "notes_on_the_results": {"notes": ["Through its 6 O, Mg shares edges with 2 Zn and 6 Ni, and corners with 6 Ni. Through its 6 O, Zn shares edges with 2 Mg and 6 Ni, and corners with 6 Ni. Through its 6 O, Ni1 shares edges with 2 Mg and 6 Ni, and corners with 6 Zn. Through its 6 O, Ni2 shares edges with 2 Zn and 6 Ni, and corners with 6 Mg. Through its 6 O, Ni3 shares edges with 2 Mg, 2 Zn and 6 Ni.", "Learned potentials relaxed some other structures of this formula and put them higher, and DFT didn't calculate them. The nearest is in space group Cm, and is estimated to lie about 65 meV per atom higher.", "Occupations of the d shells' natural orbitals, out of 1 for each spin, with U = 2.4 eV on Ni: Ni1, majority 1.00 × 2, 0.99 × 3 and minority 1.00, 0.99 × 2, 0.16, 0.15; Ni2, majority 1.00 × 4, 0.99 and minority 1.00, 0.99 × 2, 0.15, 0.14; Ni3, 1.00 × 2, 0.99, 0.54, 0.53 in both spins."]}, "run_times": {"relaxation_and_ground_state": ["The learned potential PET-OMat, first guess at the structure, which DFT may not use (14 atoms): 13 s on 4 vCPUs (Intel Xeon).", "r²SCAN+U single point, 8 runs (14 atoms): from 10 s (5×5×5 k-mesh, light settings) to 23 s (4×4×4 k-mesh, spin-polarised) on 4 vCPUs (AMD EPYC), summing to 2.3 min.", "r²SCAN+U single point, 12 runs (spin-polarised): from 13 s to 36 s (both of those: 28 atoms, 64 k-points, light settings) on 16 vCPUs (AMD EPYC), summing to 4.2 min.", "r²SCAN+U search for the lowest filling of the orbitals, 2 runs (14 atoms, 16 k-points, spin-polarised, light settings): 24 to 32 s each on 4 vCPUs (AMD EPYC).", "r²SCAN+U relaxation (14 atoms, 5×5×5 k-mesh, spin-polarised, 6 steps): 17 s on 16 vCPUs (AMD EPYC).", "r²SCAN+U single point with band energies, 2 runs (28 atoms, 160 k-points, spin-polarised): 34 s (bands at 21 k-points) and 66 s (bands at 154 k-points) on 16 vCPUs (AMD EPYC).", "Together these used 1.9 vCPU-hours."]}}